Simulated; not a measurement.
{"formula": "Pd4SnSb", "space_group": "Pnma", "property": "plasma frequency and Fermi velocity", "method": {"name": "r²SCAN", "program": "The DFT code and BoltzTraP2 26.3.1", "known_error": "In our tests on 28 metals, its plasma frequencies missed the measured ones by 13% in the median and were mostly too high, most of all in the magnets Fe and FeSn, at 1.7 and 2.6 times the measured."}, "notes": ["BoltzTraP2 interpolated the bands from 4350 irreducible k-points. The sums over the Fermi surface are at 300 K, without spin–orbit coupling. The plasma frequency is Drude's, unscreened. All electrons are taken to have one mean free path λ, which isn't calculated. Correlations that make electrons heavier are left out."], "structure": {"cell": {"a": 7.403, "b": 3.228, "c": 17.241}, "sites": [["Pd", "4c", 0.0508, 0.25, 0.0665], ["Pd", "4c", 0.0575, 0.25, 0.7972], ["Pd", "4c", 0.1098, 0.25, 0.3297], ["Pd", "4c", 0.1136, 0.25, 0.5604], ["Sn", "4c", 0.2572, 0.25, 0.1898], ["Sb", "4c", 0.2483, 0.25, 0.9384]], "relaxed_in": "r²SCAN", "starting_structure": "a calculated one from the Alexandria database"}, "values": {"plasma_frequency_eV": 4.67, "rms_fermi_velocity_1e5_m_per_s": 7.52, "resistivity_times_mean_free_path_1e-16_ohm_m2": 18.0, "lowest_plasma_frequency_eV": 4.35, "highest_plasma_frequency_eV": 4.98, "resistivity_times_mean_free_path_along_best_axis_1e-16_ohm_m2": 17.4, "resistivity_times_mean_free_path_along_worst_axis_1e-16_ohm_m2": 19.3}, "ground_state": {"method": "r²SCAN", "program": "dft", "energy_above_hull_meV_per_atom": 13, "magnetic_order": "none"}, "notes_on_the_results": {"notes": ["The plasma frequency is 4.98 eV along c, 4.65 along a and 4.35 along b, with a root mean square of 4.67. On their own k-mesh, these sums have 0.25 states per eV and atom at the Fermi level.", "The resistivity times λ is 17.4 × 10⁻¹⁶ Ω m² along a, 17.4 along c and 19.3 along b, with a harmonic mean of 18.0."]}, "run_times": {"this_property": ["r²SCAN single point with band energies, 24 runs (24 atoms, 120 k-points): from 41 s (bands at 45 k-points) to 3.7 min (bands at 435 k-points) on 16 vCPUs, summing to 63 min.", "BoltzTraP2, band interpolation and Boltzmann transport, 5 runs (24 atoms, 12 bands): from 4 s (45 irreducible k-points) to 18 s (1,662 irreducible k-points) on 4 vCPUs (AMD EPYC), summing to 40 s.", "BoltzTraP2, band interpolation and Boltzmann transport (24 atoms, 12 bands, 4,350 irreducible k-points): 65 s on 32 vCPUs (Intel Xeon).", "Together these used 17 vCPU-hours."]}}